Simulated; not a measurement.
{"fragment": "Al(CH3)2BrCl", "formula": "AlC2H6BrCl", "face": "Al₃Sc(111)", "about": "Part of a network of reactions for the thermal atomic layer deposition of Al3Sc on itself. The slab was cut from the crystal at rev-vdW-DF2's lattice (a = 4.094 Å), and is 7.3 Å thick, with its lowest 50% of atoms held and Al and Sc outermost. In rev-vdW-DF2 it had the lowest surface energy of 9 endings of 5 low-index faces that aren't polar, each in its smallest cell, at chemical potentials midway between those of the film's equilibria with its two neighbouring solids. In rev-vdW-DF2's tests of this slab with Cl, CO and an adatom, a finer k-mesh than the energies' moved an energy of adsorption by up to 0.03 eV (2.3%), a wider cell (where the site was the same) by 0.04 eV (2.8%), and more held layers by 0.11 eV (7.6%), where the percentages are of those energies' mean size.", "method": "Plane-wave PAW DFT. rev-vdW-DF2 made the structures and vibrations, from starts that learned potentials proposed, and r²SCAN+rVV10, optB88-vdW and RPBE are single points on those structures. optB88-vdW is close kin to rev-vdW-DF2, so their agreement shows little, and RPBE has no dispersion, so it binds large fragments too weakly. A star marks what is adsorbed. Each fragment is alone in its cell on a clean face, where a film that grows is crowded and rough. Energies are electronic, with no zero-point energy unless they say so. The slab is Al48Sc16, with its lowest 32 atoms held, in a cell of 1.16 nm² by 27.5 Å, with a dipole correction. Its k-mesh is 2×2 shifted for structures and 3×3 shifted for energies, which are extrapolated from a Gaussian smearing of 0.2 eV. Each energy had a search for lower electronic states. rev-vdW-DF2's also tested for a magnet, and the other methods have spin only where it found one. Free molecules and solids were relaxed in rev-vdW-DF2 too, in cells and meshes of their own, and each method has one cutoff for them and the slab. Atoms count as bonded within 1.22 times the sum of their covalent radii plus 0.1 Å, and hollows of different stacking aren't told apart. Wavenumbers are with the slab held still, so by the reduced mass the stretch of a bond to one of its atoms is too low, by up to about half where that atom is much the lighter.", "search": "The learned potential PET-MAD relaxed 112 starts, which were made by docking it at random sites. It then tried 96 changes to the lowest. Another learned potential relaxed 144 more starts. DFT relaxed 5 of the proposed structures.", "known_errors": ["Against 9 binding energies of H, O and small molecules on Ru, Rh and Ir, derived from measurements, the mean absolute error was 0.33 eV (29% of the mean size) in rev-vdW-DF2, 0.49 (43%) in r²SCAN+rVV10, 0.33 (29%) in optB88-vdW and 0.29 (25%) in RPBE. In rev-vdW-DF2, all of them were too strong. RPBE's error is mostly that of NH₃ and two alkanes, which it binds too weakly or not at all. In rev-vdW-DF2, 7 differences between them of over 0.2 eV (0.61 on average) were 25% off, and 100% had the right sign. So rev-vdW-DF2 missed our pass mark (0.2 eV and 25%, with differences under 50% off and 85% right in sign). Trends between faces are barely tested. No measured case had a halogen, a precursor or a large ligand, or was on Mo or a compound.", "In all 26 whole reactions that were checked against tabulated enthalpies (of metal halides, carbonyls and RuO₄), all four methods put the way from the gaseous precursor to the film too far uphill, by a mean 1.6 to 1.9 eV a molecule (47% to 57% of the mean size). Their spread doesn't show this error, and how it's shared among the steps is unknown.", "A random 75 early fragments were searched again, about three times as hard and from another seed. In rev-vdW-DF2 that found a state over 0.1 eV lower (3% of a mean formation energy) in 6 of them, by at most 0.8 eV. The larger ones among them had had about 50 to 65 starts on PET-MAD, where later ones have 112."], "first_starts_that_became_something_else_on_PET-MAD": {"Al(CH3)2Br* + Cl*": 32, "Al(CH3)2Cl* + Br*": 30, "Al(CH3)BrCl* + CH3*": 3, "Al(CH3)2* + Br* + Cl*": 2}, "formation_energy_eV": {"reaction": "Al(solid) + HBr(g) + 2 CH4(g) + HCl(g) → Al(CH3)2BrCl* + 2 H2(g)", "rev-vdW-DF2": -2.73, "r²SCAN+rVV10": -2.75, "optB88-vdW": -3.12, "RPBE": -1.47, "range": "1.65 eV, 66% of their mean size (0.39 eV without RPBE)", "signs": "agree"}, "in_rev-vdW-DF2": {"bonded": "Br to 1 Sc; Cl to 1 Sc", "bonds_to_the_slab_Å": {"Br2–Sc(s)": [2.83], "Cl11–Sc(s)": [2.61]}, "own_bonds_Å": {"Al1–Br2": 2.58, "Al1–C3": 1.95, "Al1–C7": 1.95, "Al1–Cl11": 2.3}, "bader_charge_e": -0.79, "bader_charges_e": {"Al1": 2.26, "Br2": -0.77, "C3": -0.73, "C7": -0.71, "Cl11": -0.83}, "work_function_eV": {"clean": 4.43, "with_it": 4.51}, "d_band_centre_of_the_bonded_atoms_when_clean_eV": 1.95, "largest_move_of_a_slab_atom_Å": 0.27, "wavenumbers_cm-1": "23 33 41 51 74 81 84 107 114 122 143 158 178 214 303 560 592 623 678 702 709 1179 1187 1391 1393 1401 1405 2920 2933 2989 2999 3005 3014", "poses_and_their_eV_above_it_on_the_structures_mesh": [["Br to 1 Sc; Cl to 1 Sc", 0.0], ["Br to 1 Sc; Cl to 1 Sc", 0.03], ["Br to 1 Sc; Cl to 1 Sc", 0.05]], "structure_Å": "Al1 0.00 0.00 3.70; Br2 1.82 1.26 2.39; C3 -1.55 1.18 3.71; H4 -1.91 1.44 2.70; H5 -2.39 0.71 4.24; H6 -1.32 2.13 4.23; C7 1.05 -0.61 5.22; H8 1.43 0.24 5.82; H9 0.44 -1.24 5.89; H10 1.92 -1.21 4.91; Cl11 -0.51 -1.92 2.54; Sc(s) 1.84 2.69 -0.05; Sc(s) -1.02 -2.24 0.00"}, "run_times": ["a search for a fragment's poses with the learned potential PET-MAD (75 atoms): 514 s on 16 vCPUs (AMD EPYC).", "relaxations with a learned potential, and not DFT (75 atoms): 23 s on one shared H100.", "rev-vdW-DF2 relaxation of a slab, 6 runs (64 to 75 atoms): 17 to 360 s each on 16 vCPUs (AMD EPYC).", "rev-vdW-DF2 single point on a slab, with a search for lower electronic states, 3 runs (64 to 75 atoms): 16 to 354 s each on 16 vCPUs (AMD EPYC).", "r²SCAN+rVV10 single point on a slab, with a search for lower electronic states, 2 runs (64 to 75 atoms): 87 to 108 s each on 16 vCPUs (AMD EPYC).", "optB88-vdW single point on a slab, with a search for lower electronic states, 2 runs (64 to 75 atoms): 23 to 46 s each on 16 vCPUs (AMD EPYC).", "RPBE single point on a slab, with a search for lower electronic states, 2 runs (64 to 75 atoms): 19 s each on 16 vCPUs (AMD EPYC).", "rev-vdW-DF2 force constants of an adsorbate by finite differences in the DFT code, 2 runs (75 atoms): 282 to 419 s each on 16 vCPUs (AMD EPYC)."]}